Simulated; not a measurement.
{"material": "amorphous Si₆₁La₃₉ oxynitride with 30% N", "family": "silicate glasses and oxynitrides", "design": {"base": "Si", "second": "La", "second_percent": 39, "third": null, "third_percent": 0, "fourth": null, "fourth_percent": 0, "nitrogen": 30}, "nominal_atomic_percent": {"La": 15.18, "N": 18.32, "O": 42.76, "Si": 23.74}, "method": "One cell of this glass, which learned potentials quenched from the melt and DFT then relaxed. One cell's values scatter about the glass's. Springs kept the hot anions from pairing. So fast a quench leaves more disorder than a real glass has, and the composition may really crystallise or unmix. VASP then calculated the cells in r²SCAN+rVV10 at one k-point, without spin. A cell counts as relaxed if no force is over 0.15 eV/Å. A learned potential proposes how the ions follow a strain or a field, and directions in which it slides are pinned. That can leave one cell's modulus a fifth too high. The moduli are Voigt's averages, an upper bound. Neighbours are counted within 1.32 times the cation's usual distance to its three nearest anions, and their means are over the cations. The mean bond length averages each kind of bond's median. The formation energy is from the elements' crystals and molecules, whose runs had their own cutoff and k-meshes, with no correction. The electrons' responses are plain r²SCAN's. The spectrum is of independent electrons on a finer mesh, with the empty bands raised by HSE06's shift. Tauc's line is fitted where α is 30,000 to 200,000 per cm, and no gap is given where it ends well below the cells' lowest transitions. The index is at 633 nm, from ε∞ in a finite field, with that spectrum's dispersion.", "check_against_measurements": {"summary": "Against measurements on dense films and bulk glasses of oxides and oxynitrides, this method's mean error, and its root-mean-square error in a change, were: density 1% low and 5% (45 cases); Young's modulus 18% low and 21% (29 cases); index 1% high and 3% (34 cases); dielectric constant κ 3% low and 37% (76 cases); Tauc gap 13% low and 23% (31 cases, and 1 with no value). Over amorphous materials of all sorts, they were 1% high and 2% for 50 bond lengths, and 1% high and 13% for 53 coordination numbers. No formation energy or thermal conductivity was compared.", "properties": {"density": {"bar": "met", "least_change_taken_as_resolved": "12%"}, "Young's modulus": {"bar": "missed, with an error in a change of 21% (23% among films), against a bar of 11% and 64% for predicting no change", "least_change_taken_as_resolved": "26%"}, "refractive index": {"bar": "missed, with an error in a change of 4.1% among films, against a bar of 3.5% and 19% for predicting no change", "least_change_taken_as_resolved": "7%"}, "dielectric constant κ": {"bar": "missed, with an error in a change of 37% (45% among films), against a bar of 15% and 90% for predicting no change", "least_change_taken_as_resolved": "45%"}, "Tauc gap": {"bar": "missed, with an error in a change of 23%, against a bar of 9% and 39% for predicting no change", "least_change_taken_as_resolved": "26%"}, "mean bond length": {"bar": "missed, with an error in a change of 2.7% among films, against a bar of 2% and 22% for predicting no change", "least_change_taken_as_resolved": "4%"}, "mean coordination number": {"bar": "missed, with an error in a change of 13% (15% among films), against a bar of 10% and 69% for predicting no change", "least_change_taken_as_resolved": "17%"}}}, "atoms_in_the_cell": {"La": 15, "N": 19, "O": 44, "Si": 25}, "density_g_per_cm3": 4.275, "youngs_modulus_gpa": 82.971, "mean_coordination": 5.15, "mean_bond_length_angstrom": 2.133, "formation_energy_ev_per_atom": -2.704, "static_dielectric_constant": 12.607, "refractive_index": 1.878, "tauc_gap_ev": 4.683, "bulk_modulus_gpa": 74.308, "shear_modulus_gpa": 31.574, "electronic_dielectric_constant": 3.441, "hse06_gap_between_levels_at_gamma_ev": 4.612, "failures": [], "structure_from_the_learned_potential": {"cubic_cell_side_angstrom": 11.383, "positions_angstrom": {"La": [[0.53, 2.997, 0.469], [2.103, 7.506, 2.86], [5.462, 6.975, 4.968], [1.028, 5.789, 8.103], [9.472, 3.898, 5.4], [9.75, 8.669, 9.007], [3.795, 5.017, 10.951], [0.801, 0.088, 3.795], [8.197, 0.805, 6.987], [4.294, 1.874, 3.183], [10.034, 7.537, 5.182], [4.159, 11.189, 6.394], [6.39, 10.314, 2.935], [8.704, 3.98, 10.179], [5.35, 9.94, 10.822]], "N": [[0.447, 5.284, 2.98], [9.155, 5.968, 3.159], [10.214, 4.937, 0.546], [2.836, 3.929, 6.303], [4.271, 2.103, 8.131], [0.085, 9.986, 10.086], [7.295, 5.022, 4.862], [5.447, 4.543, 7.113], [4.478, 1.105, 10.474], [2.197, 0.058, 8.785], [2.613, 1.032, 1.477], [2.912, 9.145, 6.515], [7.059, 1.224, 9.404], [0.735, 10.808, 6.351], [6.204, 6.314, 2.763], [0.941, 2.147, 7.383], [10.75, 0.742, 8.625], [2.362, 2.494, 10.43], [5.891, 3.763, 9.806]], "O": [[9.481, 2.895, 7.587], [5.635, 6.366, 9.18], [6.02, 8.432, 1.029], [1.371, 5.574, 10.863], [6.455, 10.414, 6.82], [3.868, 6.782, 1.209], [9.885, 1.426, 5.298], [7.839, 5.191, 8.487], [10.523, 5.752, 6.346], [4.728, 8.694, 8.551], [8.15, 2.039, 0.413], [2.264, 8.676, 9.204], [7.206, 8.677, 4.792], [4.127, 3.18, 1.032], [4.908, 3.871, 4.649], [11.004, 3.503, 9.504], [11.206, 7.1, 1.221], [7.008, 11.062, 0.48], [9.036, 11.079, 10.337], [6.414, 1.534, 2.401], [3.006, 6.743, 7.655], [2.468, 1.49, 5.18], [2.697, 10.183, 11.183], [6.654, 7.757, 7.067], [0.253, 8.174, 7.194], [3.154, 4.528, 8.802], [0.79, 8.652, 4.694], [10.075, 11.057, 3.267], [8.865, 9.212, 6.808], [7.478, 4.02, 2.105], [3.27, 6.108, 4.585], [2.616, 3.803, 3.581], [4.518, 8.25, 3.218], [10.68, 6.71, 9.803], [7.804, 0.081, 4.585], [0.583, 3.49, 5.118], [8.886, 2.073, 3.037], [0.48, 2.449, 2.805], [7.035, 2.58, 5.979], [10.968, 1.075, 0.01], [7.209, 8.599, 9.497], [4.764, 11.308, 4.32], [1.952, 9.891, 2.355], [4.473, 10.588, 1.558]], "Si": [[0.823, 0.411, 7.684], [3.939, 3.781, 7.628], [0.942, 3.801, 3.522], [1.741, 10.071, 9.854], [7.774, 0.658, 10.857], [3.433, 1.921, 0.269], [5.214, 7.391, 1.956], [9.145, 0.751, 4.012], [7.534, 5.373, 3.135], [10.869, 2.442, 8.295], [3.396, 4.546, 4.812], [7.314, 9.142, 6.33], [6.264, 3.952, 5.671], [10.64, 0.07, 10.224], [5.594, 2.1, 9.494], [10.438, 5.748, 2.086], [6.262, 4.921, 8.609], [11.267, 6.139, 11.219], [3.217, 8.283, 7.922], [2.885, 10.755, 1.356], [6.139, 7.818, 8.621], [1.716, 2.672, 5.996], [7.681, 2.413, 1.998], [1.194, 9.174, 6.238], [3.113, 1.453, 9.328]]}}, "structure_relaxed_by_dft": {"cubic_cell_side_angstrom": 11.341, "positions_angstrom": {"La": [[0.513, 2.962, 0.471], [2.109, 7.483, 2.831], [5.457, 6.924, 4.955], [1.022, 5.807, 8.031], [9.424, 3.853, 5.372], [9.66, 8.619, 9.023], [3.789, 5.017, 10.925], [0.764, 0.065, 3.768], [8.202, 0.775, 7.0], [4.255, 1.855, 3.155], [9.997, 7.509, 5.166], [4.128, 11.177, 6.38], [6.381, 10.273, 2.93], [8.674, 4.003, 10.163], [5.326, 9.899, 10.804]], "N": [[0.459, 5.298, 2.981], [9.125, 5.986, 3.169], [10.186, 4.934, 0.561], [2.82, 3.926, 6.276], [4.25, 2.107, 8.094], [0.083, 9.919, 10.049], [7.266, 4.994, 4.832], [5.427, 4.551, 7.084], [4.454, 1.083, 10.425], [2.19, 0.013, 8.731], [2.567, 1.024, 1.464], [2.89, 9.14, 6.478], [7.03, 1.199, 9.37], [0.691, 10.766, 6.298], [6.169, 6.26, 2.732], [0.957, 2.135, 7.37], [10.711, 0.742, 8.608], [2.325, 2.462, 10.373], [5.889, 3.745, 9.765]], "O": [[9.458, 2.891, 7.565], [5.585, 6.351, 9.165], [6.078, 8.434, 1.064], [1.401, 5.559, 10.883], [6.414, 10.38, 6.808], [3.88, 6.834, 1.159], [9.889, 1.398, 5.28], [7.812, 5.238, 8.484], [10.499, 5.706, 6.32], [4.7, 8.686, 8.523], [8.15, 2.024, 0.407], [2.237, 8.573, 9.148], [7.211, 8.636, 4.772], [4.084, 3.167, 1.018], [4.89, 3.828, 4.636], [10.965, 3.503, 9.49], [11.169, 7.104, 1.228], [6.995, 11.021, 0.499], [8.994, 11.003, 10.277], [6.385, 1.559, 2.388], [3.045, 6.708, 7.529], [2.451, 1.475, 5.155], [2.696, 10.107, 11.124], [6.63, 7.728, 7.047], [0.26, 8.124, 7.146], [3.13, 4.534, 8.781], [0.78, 8.618, 4.648], [9.997, 11.002, 3.222], [8.833, 9.218, 6.82], [7.511, 4.033, 2.043], [3.269, 6.089, 4.54], [2.597, 3.781, 3.558], [4.54, 8.233, 3.227], [10.667, 6.679, 9.77], [7.771, 0.075, 4.608], [0.57, 3.486, 5.108], [8.845, 2.083, 3.057], [0.44, 2.456, 2.801], [7.021, 2.566, 6.002], [10.899, 1.038, 0.042], [7.174, 8.563, 9.485], [4.744, 11.276, 4.305], [1.928, 9.838, 2.335], [4.444, 10.547, 1.56]], "Si": [[0.81, 0.391, 7.644], [3.915, 3.789, 7.603], [0.924, 3.805, 3.514], [1.733, 9.984, 9.797], [7.753, 0.643, 10.813], [3.396, 1.902, 0.251], [5.226, 7.385, 1.95], [9.104, 0.742, 4.009], [7.515, 5.362, 3.112], [10.845, 2.438, 8.28], [3.384, 4.526, 4.784], [7.289, 9.121, 6.312], [6.247, 3.93, 5.661], [10.603, 0.041, 10.194], [5.571, 2.086, 9.453], [10.405, 5.752, 2.096], [6.236, 4.916, 8.582], [11.249, 6.122, 11.196], [3.208, 8.246, 7.856], [2.854, 10.71, 1.334], [6.099, 7.795, 8.596], [1.709, 2.664, 5.976], [7.666, 2.418, 1.982], [1.184, 9.145, 6.195], [3.086, 1.429, 9.275]]}}, "run_times": ["melt and quench on the learned potential PET-MAD-S 1.6 (with VASP's single points, to correct its pressure), 6 runs (98 to 103 atoms): 6,132 to 6,411 s each on 4 vCPUs (AMD EPYC).", "r²SCAN+rVV10 relaxation in VASP, 6 runs (98 to 103 atoms): 339 to 1,360 s each on 16 vCPUs (AMD EPYC, Intel Xeon).", "r²SCAN response to a field in VASP, 4 runs (98 to 103 atoms): 1,135 to 5,298 s each on 16 vCPUs (AMD EPYC, Intel Xeon).", "r²SCAN+rVV10 force constants in VASP, 4 runs (98 to 103 atoms): 741 to 1,573 s each on 16 vCPUs (AMD EPYC, Intel Xeon).", "r²SCAN+rVV10 elastic constants in VASP, 6 runs (98 to 103 atoms): 1,161 to 1,989 s each on 16 vCPUs (AMD EPYC, Intel Xeon).", "HSE06 levels in VASP, 4 runs (98 to 103 atoms): 291 to 412 s each on 16 vCPUs (AMD EPYC).", "r²SCAN optical spectrum in VASP, 4 runs (98 to 103 atoms): 842 to 1,816 s each on 16 vCPUs (AMD EPYC, Intel Xeon).", "r²SCAN response to a field in VASP (again, by damped steps, as the Born charges had missed their sum rule) (100 atoms): 5,578 s on 16 vCPUs (AMD EPYC)."]}